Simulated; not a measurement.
{"formula": "BaHfSi3O9", "space_group": "P-6c2", "property": "second-order optical susceptibility", "method": {"name": "r²SCAN perturbation theory to third order, for the electrons at low frequency with the ions held", "program": "The DFT code, with our own scripts for the figures over directions", "known_error": "In our tests on 17 crystals with gaps over 1.5 eV in r²SCAN, a main entry was typically 15% from the one measured with infrared light and at worst 3 times it, in NaNO₂, and small entries were far rougher."}, "notes": ["The response has local fields but no excitons, and keeps r²SCAN's own gap, which is about 5.3 eV on its k-mesh, though a mesh can miss the band edges.", "d is half of χ⁽²⁾, in Voigt's notation with x along a and z along c. Symmetry, and Kleinman's at low frequency, gives the entries that aren't listed, and all change sign in the inverted crystal.", "A powder's d is Kurtz and Perry's root mean square over orientations, which ignores phase matching. The largest d is a size, without its sign.", "Miller's ratio is the powder's d over the cube of the mean linear susceptibility.", "A direction in square brackets is a lattice vector's.", "The values leave out spin–orbit coupling.", "The remaining notes are on the crystal's structure and ground state.", "The gap in r²SCAN is typically 20 to 30% too narrow, by our tests."], "values": {"powder_d_pm_per_V": 0.3, "largest_d_with_pump_and_harmonic_polarised_alike_pm_per_V": 0.43, "light_polarised_for_that_d": "along [1 −1 0]", "d_pm_per_V": {"d22": 0.43}, "refractive_indices_for_light_polarised": {"across c": 1.677, "along c": 1.68}, "miller_ratio_pm_per_V": 0.05}, "structure": {"cell": {"a": 6.772, "c": 10.021}, "sites": [["Ba", "2a", 0, 0, 0], ["Hf", "2c", "1/3", "2/3", 0], ["Si", "6k", 0.4443, 0.0529, 0.25], ["O", "6k", 0.4202, 0.2827, 0.25], ["O", "12l", 0.0869, 0.4081, 0.1165]], "relaxed_in": "r²SCAN", "starting_structure": "a calculated one from the Materials Project"}, "ground_state": {"method": "r²SCAN", "program": "dft", "energy_above_hull_meV_per_atom": 0, "magnetic_order": "none"}, "run_times": {"this_property": ["r²SCAN DFPT Raman tensors and χ⁽²⁾ with their ground state (28 atoms, 18 k-points, further k-points of its own for the field's response): 79 s on 16 vCPUs (AMD EPYC)."]}}